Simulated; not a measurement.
{"formula": "GaGeF5", "space_group": "Immm", "property": "lattice thermal conductivity", "of": {"temperature_K": 300}, "method": {"name": "harmonic phonons by finite displacements in r²SCAN", "program": "Our DFT code for the forces and phonopy 4.13 for the interpolation, with our own scripts for the force constants and sums", "known_error": "In our tests of r²SCAN, 11 of 136 crystals with a measured structure had an imaginary mode, and in 7 crystals whose lowest mode was at 20i to 73i cm⁻¹, VASP's lay within 9 cm⁻¹ of it."}, "notes": ["Wavevectors q are in the reciprocal axes of the conventional cell.", "The remaining notes are on the crystal's structure and ground state.", "The gap of a halide in r²SCAN is typically 25 to 35% too narrow, by our tests."], "caution": "Some of these results are doubtful; see the notes after them.", "structure": {"cell": {"a": 3.815, "b": 6.523, "c": 7.962}, "sites": [["Ga", "2a", 0, 0, 0], ["Ge", "2c", 0.5, 0.5, 0], ["F", "2b", 0, 0.5, 0.5], ["F", "4g", 0, 0.2915, 0], ["F", "4i", 0, 0, 0.2342]], "relaxed_in": "r²SCAN", "starting_structure": "a calculated one from the Alexandria database"}, "values": {"conductivity_W_per_m_K": null}, "ground_state": {"method": "r²SCAN", "program": "our DFT code", "energy_above_hull_meV_per_atom": 119, "magnetic_order": "none"}, "notes_on_the_results": {"notes": ["No conductivity was calculated, since the Boltzmann equation needs every phonon to be real.", "There are imaginary modes at 12 of the 12 wavevectors that were calculated. The lowest calculated mode is 168i cm⁻¹ at q = (1/2, 0, 1/2). It has 100% of its kinetic energy on F. F moves furthest. So the crystal would distort at 0 K, unless zero-point motion prevents it. Heat can make such a structure stable, which harmonic phonons can't show."]}, "run_times": {"this_property": ["Our DFT code, r²SCAN single point, 39 runs: from 8 s (7 atoms, 128 k-points) to 31 s (14 atoms, 64 k-points) on 4 vCPUs (Intel Xeon), summing to 13 min.", "Our DFT code, r²SCAN single point, 40 runs (28 atoms, 32 k-points): 7 to 24 s each on 16 vCPUs, summing to 9.1 min.", "Our DFT code, r²SCAN DFPT permittivity and Born charges with their ground state (7 atoms, 96 k-points, further k-points of its own for the field's response): 13 s on 4 vCPUs (Intel Xeon).", "phonopy, phonon spectrum and thermal properties from given force constants (7 atoms): 3 s on 4 vCPUs (AMD EPYC).", "phonopy, phonon density of states from given force constants (7 atoms): 3 s on 4 vCPUs (AMD EPYC).", "Together these used 3.3 vCPU-hours."]}}